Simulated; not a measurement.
{"formula": "CsNa8B21O36", "space_group": "I-4", "property": "point defect", "of": {"defect": "interstitial Na"}, "method": {"name": "r²SCAN supercell at one k-point, searched from several starting structures in PBEsol, corrected for its size, and set against HSE06's band edges", "program": "VASP 6.6.1, with our DFT code for the band edges and the permittivity, and pydefect 0.10.1 for the correction"}, "notes": ["Charges from +1 to −1 were calculated, in a supercell of 132 atoms whose images lie 11.1 Å apart. There, at one mean-value k-point, away from Γ, VASP relaxed seven defect structures with PBEsol, and then, with r²SCAN, the best at each charge that the defect held. A relaxation stops, often at its first step in the second functional, once it is predicted to gain under 4 meV more in the first or 8 meV in the second, and that gain is counted. One that runs out of steps may have up to 50 meV left. The size correction (after Kumagai and Oba) uses a static permittivity of 7.7 to 8.4 by axis.", "Only its likeliest places were calculated, so a lower one may have been missed. Only the nearest neighbours are listed, so longer bonds may be left out. HSE06 often makes so wide a gap too narrow, by a few tenths of an eV or, in the widest, by over 2 eV, so levels may lie further from one edge or both than is given, and one just inside the true gap may be missed. The edges' error also passes into the formation energies of charged states, and of those with a shallow or localised carrier.", "The remaining notes are on the crystal's structure and ground state.", "The gap in r²SCAN is typically 20 to 30% too narrow, by our tests."], "caution": "Some of these results are doubtful; see the notes after them.", "structure": {"cell": {"a": 15.045, "c": 6.599}, "sites": [["Cs", "2a", 0, 0, 0], ["Na", "8g", 0.1025, 0.3925, 0.9528], ["Na", "8g", 0.1734, 0.2119, 0.262], ["B", "2c", 0, 0.5, 0.25], ["B", "8g", 0.0177, 0.7851, 0.4811], ["B", "8g", 0.0463, 0.7374, 0.8413], ["B", "8g", 0.0878, 0.6135, 0.0722], ["B", "8g", 0.1044, 0.2131, 0.7226], ["B", "8g", 0.1182, 0.7688, 0.1728], ["O", "8g", 0.0258, 0.4225, 0.3735], ["O", "8g", 0.0414, 0.8021, 0.2892], ["O", "8g", 0.0501, 0.2436, 0.8709], ["O", "8g", 0.0559, 0.6407, 0.8878], ["O", "8g", 0.0708, 0.1952, 0.5305], ["O", "8g", 0.0722, 0.7503, 0.626], ["O", "8g", 0.1034, 0.7909, 0.9629], ["O", "8g", 0.1286, 0.6708, 0.2031], ["O", "8g", 0.193, 0.2024, 0.7541]], "relaxed_in": "r²SCAN", "starting_structure": "a calculated one from the Open Quantum Materials Database"}, "values": {"host_band_gap_eV": 6.55, "stable_charges": [1, 0], "further_charges_may_be_stable": true, "transition_levels": [{"charges": "+1/0", "above_valence_band_eV": null, "below_conduction_band_eV": null}], "formation_energy_with_fermi_level_at_valence_band_top_eV": {"+1": -3.67, "0": null, "-1": 8.48}, "formation_energy_with_fermi_level_in_mid_gap_eV": -0.39, "growth_for_these_energies": {"favours_the_defect": "most", "chemical_potentials_from_elements_at_0_K_eV": {"Na": -0.96}, "in_equilibrium_with": ["solid Na₂B₄O₇ from the Materials Project", "solid Cs₂Na₂B₁₀O₁₇ from the Materials Project", "solid B₆O from the Materials Project"]}, "opposite_growth": {"chemical_potentials_from_elements_at_0_K_eV": {"Na": -2.63}, "in_equilibrium_with": ["O₂ gas at 1000 K and 1 bar", "solid Na₃B₇O₁₂ from the Materials Project", "solid Cs₂Na₂B₁₀O₁₇ from the Materials Project"], "adds_to_formation_energy_eV": 1.67}, "unpaired_electrons": {"+1": 0, "0": 1}}, "ground_state": {"method": "r²SCAN", "program": "our DFT code", "energy_above_hull_meV_per_atom": 0, "magnetic_order": "none"}, "notes_on_the_results": {"notes": ["Aligned by the mean electrostatic potential, HSE06's valence-band top lies 0.90 eV below r²SCAN's, and its conduction-band bottom 0.18 eV above r²SCAN's, whose gap is 5.48 eV with the supercell's settings. Unless it is said below, a deep level stays put while those edges move, so its depth changes by that edge's shift.", "It isn't known whether the defect can turn negative.", "At a charge of +1, it has 4 O at 2.22 to 2.53 Å, and one Na atom has moved 1.3 Å away from it. At a charge of 0 the defect has the localised electron. 43% of its orbital is on one B, with 43% in all on three O nearby. The B's 3 bonds to O, of 1.34 to 1.40 Å, lengthen by 0.08 Å. The B moves 0.40 Å out of the plane of those three.", "At a charge of −1 it or the atoms near it can rearrange, but the best such structure that was found misses being stable by 0.35 eV where it comes nearest: it has 11 O at 3.32 to 4.04 Å, 8 B at 3.34 to 3.91 Å and 2 Cs at 3.80 Å.", "From its element at 0 K, whatever else that would form, it costs 0.96 eV less.", "The following capture's numbers are only for information, and aren't settled, since the energy of one of its two charges isn't. At a charge of 0 the defect can capture a hole from the valence-band top, which frees 5.25 eV. The atoms then move, by 7.3 amu^½ Å in mass-weighted distance, and give 2.61 eV to phonons, so the emission peaks at 2.63 eV. Of that relaxation, 0.47 eV is the correction for the cell's size, mostly for the ions' polarisation beyond it. The motion and its forces are only those within the cell. By the forces that set off that motion, the phonons' mean energy is 96 meV, and so the Huang–Rhys factor is 27. That makes the band 1.18 eV wide at half its height in the cold, and 1.21 eV at 300 K. The two states' parabolas cross 0.66 eV up, which is the classical barrier to capture without light. Any error in HSE06's gap passes into these energies.", "At a charge of 0 the electron is loosely trapped. In our tests such ones came out up to 1.1 eV deeper than in HSE06, so that charge's energy and levels aren't settled.", "These numbers aren't settled, and are only for information. With the Fermi level at the valence-band top, the formation energy came out at 1.58 eV at a charge of 0. A localised carrier's energy is from an orbital of the distorted cell without it, and moves with its band edge from r²SCAN to HSE06. Counted from the valence-band top, the runs put the level (+1/0) at 5.25 eV.", "O₂ is taken as no richer than at 1000 K and 1 bar, and all else is at 0 K. With the Fermi level less than 3.67 eV above the valence-band top its energy is below zero, so it would form until it had pushed the Fermi level back."], "on_the_method": {"known_error": "This sort of defect wasn't checked systematically, but donors' levels deeper than 0.1 eV were 0.4 eV from measured ones on average, and anion vacancies' 0.6 eV; formation energies were 0.5 eV off for Schottky and Frenkel pairs, nearly all in halides, and a like calculation of neutral oxygen vacancies was 0.8 eV off."}}, "run_times": {"this_property": ["Our DFT code, r²SCAN single point (66 atoms, 24 k-points): 8 s on 16 vCPUs (AMD EPYC).", "Our DFT code, HSE06 single point (66 atoms, 3×3×3 k-mesh): 4.5 min on 32 vCPUs (Intel Xeon).", "Our DFT code, r²SCAN single point with band energies (66 atoms, 24 k-points, bands at 4 k-points): 14 s on 16 vCPUs (AMD EPYC).", "Our DFT code, r²SCAN DFPT Γ-point phonons, permittivity and Born charges with their ground state (66 atoms, 24 k-points): 1.9 h on 16 vCPUs (AMD EPYC).", "pydefect, finite-size charge corrections, 11 runs: 2 to 5 s each on 4 vCPUs, summing to 34 s.", "Its runs, timed or not, include those on the perfect crystal, and any on an element, but not those behind its hull of competing phases."]}}